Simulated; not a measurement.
{"formula": "Sr2LaF7", "space_group": "P3m1", "property": "Raman spectrum", "method": {"name": "harmonic modes at Γ, from force constants, Born charges and Raman tensors by perturbation theory in r²SCAN, with Placzek's formula for a powder's areas at 532 nm and 300 K, off resonance", "program": "The DFT code, with our own scripts for the modes, their symmetries and their areas", "known_error": "In our tests on 40 insulators, half of 110 measured Raman lines were met within 1.4%, and nine in ten within 7%; the line of largest area was the one that is measured strongest in 8 of 10 crystals (whose spectra we took from memory), and no efficiency was set against a measured one."}, "notes": ["Strongest means of largest area. Widths aren't calculated, and a narrow line may stand taller.", "Only a few kinds of bond are examined in naming a mode's motion, so it may also stretch others.", "Stability away from Γ wasn't calculated.", "The remaining notes are on the crystal's structure and ground state.", "The gap of a halide in r²SCAN is typically 25 to 35% too narrow, by our tests."], "caution": "Some of these results are doubtful; see the notes after them.", "structure": {"cell": {"a": 4.104, "c": 10.17}, "sites": [["Sr", "1a", 0, 0, 0], ["Sr", "1b", "1/3", "2/3", 0.3318], ["La", "1c", "2/3", "1/3", 0.6493], ["F", "1a", 0, 0, 0.2393], ["F", "1a", 0, 0, 0.5213], ["F", "1a", 0, 0, 0.7627], ["F", "1b", "1/3", "2/3", 0.0791], ["F", "1b", "1/3", "2/3", 0.6272], ["F", "1c", "2/3", "1/3", 0.4062], ["F", "1c", "2/3", "1/3", 0.901]], "relaxed_in": "r²SCAN", "starting_structure": "a calculated one from the Alexandria database"}, "values": {"lines_allowed_by_symmetry": 18, "strongest_line_cm-1": 398, "strongest_line_percent_of_area": 16, "strongest_line_efficiency_1e-9_per_cm_per_sr": 6.3, "total_efficiency_1e-9_per_cm_per_sr": 40, "lines": [{"frequency_cm-1": 72, "symmetry": "E", "area_percent_of_strongest": 27, "kinetic_energy_and_motion": "Sr 44%, La 41%, F 16%"}, {"frequency_cm-1": 81, "symmetry": "E", "area_percent_of_strongest": 56, "kinetic_energy_and_motion": "Sr 75%, F 17%"}, {"frequency_cm-1": 108, "symmetry": "A1", "area_percent_of_strongest": 4, "kinetic_energy_and_motion": "F 51%, Sr 39%"}, {"frequency_cm-1": 147, "symmetry": "A1", "area_percent_of_strongest": 9, "kinetic_energy_and_motion": "Sr 47%, F 39%"}, {"frequency_cm-1": 153, "symmetry": "E", "area_percent_of_strongest": 36, "kinetic_energy_and_motion": "F 86%; stretches La–F"}, {"frequency_cm-1": 174, "symmetry": "E", "area_percent_of_strongest": 30, "kinetic_energy_and_motion": "F 82%; stretches La–F"}, {"frequency_cm-1": 181, "symmetry": "A1", "area_percent_of_strongest": 7, "kinetic_energy_and_motion": "F 60%, La 27%"}, {"frequency_cm-1": 210, "symmetry": "E", "area_percent_of_strongest": 15, "kinetic_energy_and_motion": "F 85%, Sr 15%; stretches Sr–F"}, {"frequency_cm-1": 216, "symmetry": "A1", "area_percent_of_strongest": 5, "kinetic_energy_and_motion": "F 61%, Sr 38%"}, {"frequency_cm-1": 242, "symmetry": "E", "area_percent_of_strongest": 15, "kinetic_energy_and_motion": "F 93%; stretches Sr–F"}, {"frequency_cm-1": 255, "symmetry": "A1", "area_percent_of_strongest": 3, "kinetic_energy_and_motion": "F 95%; stretches La–F"}, {"frequency_cm-1": 270, "symmetry": "E", "area_percent_of_strongest": 73, "kinetic_energy_and_motion": "F 98%; stretches Sr–F"}, {"frequency_cm-1": 279, "symmetry": "A1", "area_percent_of_strongest": 65, "kinetic_energy_and_motion": "F 95%; stretches Sr–F"}, {"frequency_cm-1": 312, "symmetry": "E", "area_percent_of_strongest": 83, "kinetic_energy_and_motion": "F 97%; stretches Sr–F"}, {"frequency_cm-1": 321, "symmetry": "A1", "area_percent_of_strongest": 43, "kinetic_energy_and_motion": "F 88%; stretches La–F"}, {"frequency_cm-1": 365, "symmetry": "A1", "area_percent_of_strongest": 24, "kinetic_energy_and_motion": "F 85%; stretches Sr–F"}, {"frequency_cm-1": 398, "symmetry": "E", "area_percent_of_strongest": 100, "kinetic_energy_and_motion": "F 97%; stretches La–F"}, {"frequency_cm-1": 422, "symmetry": "A1", "area_percent_of_strongest": 39, "kinetic_energy_and_motion": "F 96%; stretches Sr–F and La–F"}], "optical_modes_by_where_symmetry_allows_them": {"Raman and infrared": "9A1 + 9E"}, "mean_electronic_permittivity": 2.42}, "ground_state": {"method": "r²SCAN", "program": "dft", "energy_above_hull_meV_per_atom": 46, "magnetic_order": "none"}, "notes_on_the_results": {"notes": ["The line at 312 cm⁻¹ is 83% as strong as the strongest, so a small error could make them change places.", "For the three strongest lines, the sites with at least 15% of the kinetic energy are: F5 (84%) in the E line at 398 cm⁻¹; F6 (79%) in the E line at 312 cm⁻¹; F4 (58%) and F7 (29%) in the E line at 270 cm⁻¹. An element's sites are numbered in the structure's order.", "Polar modes are given at their transverse frequencies, with only the Raman area that is scattered within about 15 cm⁻¹ of those. Their longitudinal and oblique waves scatter at other frequencies, up to 447 cm⁻¹, and are left out of the lines, the total and the shares."]}, "run_times": {"this_property": ["r²SCAN DFPT Γ-point phonons, permittivity and Born charges with their ground state (10 atoms, 72 k-points, further k-points of its own for the field's response): 29 s on 16 vCPUs (Intel Xeon).", "r²SCAN DFPT Raman tensors and χ⁽²⁾ with their ground state (10 atoms, 32 k-points, 50-point k-mesh for the density and further k-points of its own for the field's response): 14 s on 16 vCPUs (AMD EPYC).", "Together these used 11 vCPU-minutes."]}}